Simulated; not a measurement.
{"formula": "Cd2TeSe", "space_group": "P-4m2", "property": "point defect", "of": {"defect": "interstitial Te"}, "method": {"name": "HSE06 supercell at one k-point, with the atoms held where r²SCAN+rVV10 left them after a search in PBEsol, and corrected for its size", "program": "VASP 6.6.1, with our DFT code for the band gap and the permittivities, and pydefect 0.10.1 for the correction", "known_error": "This sort of defect wasn't checked systematically, but donors' levels deeper than 0.1 eV were 0.3 eV from measured ones on average, and anion vacancies' 0.5 eV."}, "notes": ["Charges from +2 to −2 were calculated, in a supercell of 48 atoms whose images lie 11.8 Å apart. There, at one mean-value k-point, away from Γ, VASP relaxed 24 defect structures with PBEsol, and then, with r²SCAN+rVV10, the best at each charge that the defect held. A relaxation stops, often at its first step in the second functional, once it is predicted to gain under 4 meV more in the first or 8 meV in the second, and that gain is counted. One that runs out of steps may have up to 50 meV left. The size correction (after Kumagai and Oba) uses a static permittivity of 10.3 to 10.4 by axis.", "The remaining notes are on the crystal's structure and ground state.", "Without spin–orbit coupling, a narrow gap in r²SCAN+rVV10 of a compound of Sb, Te, Hg or Tl can be too wide as well as too narrow.", "With spin–orbit coupling a gap in r²SCAN+rVV10 is usually too narrow, so it needn't be nearer the real one than the gap without."], "caution": "Some of these results are doubtful; see the notes after them.", "values": {"host_band_gap_eV": 1.35, "stable_charges": [2, 1, 0], "transition_levels": [{"charges": "+2/+1", "above_valence_band_eV": 0.12, "below_conduction_band_eV": 1.23}, {"charges": "+1/0", "above_valence_band_eV": 0.31, "below_conduction_band_eV": 1.05}]}, "structure": {"cell": {"a": 4.47, "c": 6.284}, "sites": [["Cd", "2g", 0, 0.5, 0.2679], ["Te", "1a", 0, 0, 0], ["Se", "1c", 0.5, 0.5, 0.5]], "relaxed_in": "r²SCAN+rVV10", "starting_structure": "a calculated one from the Materials Project"}, "ground_state": {"method": "r²SCAN+rVV10", "program": "our DFT code", "energy_above_hull_meV_per_atom": 15, "magnetic_order": "none"}, "notes_on_the_results": {"notes": ["VASP then ran HSE06 on three of the defect's structures and on the perfect cell, with the atoms held. Those are the states that were stable in r²SCAN or might become so, and the hybrid hasn't tested any other charge. The valence-band top is the perfect cell's highest level, moved by r²SCAN's step from its k-point to the true top, and the gap of 1.4 eV is HSE06's by our DFT code. These values leave out spin–orbit coupling, which narrows the ground state's gap by 0.22 eV.", "As the Fermi level rises through the gap, the defect's charge goes from +2 to +1, then 0. (+2/+1) lies 0.12 eV above the valence-band top and 1.23 eV below the conduction-band bottom. (+1/0) lies 0.31 eV above the valence-band top and 1.05 eV below the conduction-band bottom. No negative state was found to be stable in the gap.", "Counting from the valence-band top, the study from r²SCAN+rVV10's energies, in the same gap, has (+2/+1) at 0.04 eV; (+1/0) at 0.31 eV.", "At a charge of 0, it has 1 Se at 2.55 Å and 2 Cd at 2.75 to 2.82 Å, and one Se atom has moved 1.5 Å away from it. At a charge of +1, with one unpaired electron and 69% of the atoms' spin on one Te and one Se, it has 1 Se at 2.48 Å and 2 Cd at 2.83 to 2.91 Å, and one Se atom has moved 1.5 Å away from it. At a charge of +2, it has 1 Se at 2.72 Å and 4 Cd at 2.87 to 3.09 Å, and one Se atom has moved 2.6 Å away from it.", "That near the valence-band top, and at so high a charge, (+2/+1) may not lie in the gap at all, given the error of the correction for the cell's size.", "Each charge's spin was chosen at a k-point that splits degenerate levels, and in PBEsol unless another came close there, so a higher one may be the true one. Only its likeliest places were calculated, so a lower one may have been missed. At a charge of +2 it has pushed one Se so far that it may have taken that atom's site, and left that atom as the interstitial. The two may then cost less apart. Only the nearest neighbours are listed, so longer bonds may be left out.", "The charge +1 is stable by only 0.10 eV, which is within this method's error, so it may not be stable at all."]}, "run_times": {"this_property": ["Our DFT code, r²SCAN single point, 2 runs (4 atoms): 7 s (72 k-points) and 9 s (294 k-points) on 4 vCPUs (AMD EPYC).", "Our DFT code, r²SCAN single point with band energies, 3 runs (4 atoms, 245 k-points): from 7 s (bands at 3 k-points) to 16 s (bands at 100 k-points) on 4 vCPUs (AMD EPYC), summing to 33 s.", "Our DFT code, HSE06 single point (4 atoms, 108 k-points): 19 s on 16 vCPUs (AMD EPYC).", "Our DFT code, r²SCAN DFPT Γ-point phonons, permittivity and Born charges with their ground state (4 atoms, 245 k-points, 1,296-point k-mesh for the density and further k-points of its own for the field's response): 25 s on 16 vCPUs (AMD EPYC).", "pydefect, finite-size charge corrections, 22 runs: 2 to 3 s each on 4 vCPUs, summing to 50 s.", "Its runs, timed or not, include those on the perfect crystal, and the semilocal search for the defect's structures."]}}